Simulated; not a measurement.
{"formula": "Zr3AsTe3", "space_group": "P2_1/m", "property": "band gap", "method": {"name": "HSE06, without phonons or spin–orbit coupling, but for the values that name the coupling", "program": "dft", "known_error": "In our tests HSE06 closed several narrow gaps, of up to 0.3 eV, and an optical one of 0.75 eV. A zero can also be false where the real crystal has a lower symmetry."}, "notes": ["The calculation keeps the crystal's symmetry, so it could miss a gap that needs orbitals or charges to order, or atoms to pair."], "values": {"band_gap_eV": 0.0, "band_gap_with_spin_orbit_eV": 0.0}, "structure": {"cell": {"a": 8.11, "b": 3.983, "c": 11.24, "beta": 90.54}, "sites": [["Zr", "2e", 0.0998, 0.25, 0.1175], ["Zr", "2e", 0.1156, 0.25, 0.6423], ["Zr", "2e", 0.6694, 0.25, 0.1248], ["As", "2e", 0.1174, 0.25, 0.8787], ["Te", "2e", 0.1488, 0.25, 0.3774], ["Te", "2e", 0.6171, 0.25, 0.8665], ["Te", "2e", 0.6262, 0.25, 0.377]], "relaxed_in": "r²SCAN+rVV10", "starting_structure": "a calculated one from the Alexandria database"}, "ground_state": {"method": "r²SCAN+rVV10", "program": "dft", "energy_above_hull_meV_per_atom": 16, "band_gap_eV": 0.0, "band_gap_with_spin_orbit_eV": 0.0, "magnetic_order": "none"}, "notes_on_the_results": {"notes": ["When HSE06 is made self-consistent with spin–orbit coupling, there is still no gap."]}, "run_times": {"this_property": ["HSE06 single point with band energies (14 atoms, 48 k-points, bands at 10 k-points): 48 s on 16 vCPUs (AMD EPYC).", "r²SCAN+SOC single point with band energies (14 atoms, 72 k-points, with a search for the band edges over many further k-points): 53 s on 16 vCPUs (AMD EPYC).", "HSE06+SOC single point with band energies (14 atoms, 48 k-points, bands at 2 k-points): 9.2 min on 16 vCPUs (AMD EPYC).", "r²SCAN single point (14 atoms, 24 k-points): 10 s on 4 vCPUs (Intel Xeon 6975P-C).", "r²SCAN single point (14 atoms, 264 k-points): 16 s on 16 vCPUs (AMD EPYC).", "r²SCAN single point with band energies (14 atoms, 120 k-points, bands at 182 k-points): 23 s on 16 vCPUs (AMD EPYC).", "Together these used 3.1 vCPU-hours."]}}